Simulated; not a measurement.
{"formula": "Cs2TlV3F12", "space_group": "P-1", "property": "refractive index and optical absorption", "method": {"name": "r²SCAN+U by independent particles, moved to HSE06's gap, without excitons, local fields, phonons or spin–orbit coupling", "program": "dft", "known_error": "We have no test on magnets, and in our tests on 54 other crystals with direct gaps over 1.2 eV, it missed the refractive index measured below the gap by 3% on average."}, "notes": ["In a magnet one shift for all transitions is crude, and those within an ion's own shell, which colour many such crystals, are missing. If p, d or f levels of Tl form a band edge, spin–orbit coupling mixes them, which can brighten a weak or forbidden transition, though not one that parity forbids, and can shrink the spread between polarisations.", "The onsets share the error of HSE06's gap. In our tests on 44 magnetic insulators of 3d metals, HSE06 missed the measured gap, mostly an edge of absorption, by 0.7 eV on average, and was usually too wide.", "Coordinates of k are in the reciprocal axes of the conventional cell.", "The remaining notes are on the crystal's structure and ground state.", "The crystal's structure is within 0.1 Å of space group C2/m.", "In our tests on five chlorides and bromides, the gap in r²SCAN with a U was up to 1.5 eV too narrow. We have tested no fluoride, whose gap may be several eV too narrow.", "r²SCAN+U can choose the wrong magnetic order, or give one to a crystal that really has none.", "With a U, an order of the d orbitals can distort a crystal far more than it really does."], "caution": "Some of these results are doubtful; see the notes after them.", "structure": {"cell": {"a": 7.486, "b": 7.487, "c": 7.487, "alpha": 62.72, "beta": 60.27, "gamma": 62.75}, "sites": [["Cs", "2i", 0.3681, 0.8485, 0.3719], ["Tl", "1a", 0, 0, 0], ["V", "1c", 0, 0.5, 0], ["V", "1e", 0.5, 0.5, 0], ["V", "1g", 0, 0.5, 0.5], ["F", "2i", 0.0548, 0.2082, 0.5704], ["F", "2i", 0.103, 0.4431, 0.7301], ["F", "2i", 0.1158, 0.2127, 0.1252], ["F", "2i", 0.2804, 0.5551, 0.898], ["F", "2i", 0.297, 0.4763, 0.307], ["F", "2i", 0.4299, 0.7916, 0.9456]], "relaxed_in": "r²SCAN+U (U = 1 eV on V)", "starting_structure": "a calculated one from the Alexandria database"}, "values": {"refractive_index_at_long_wavelengths": 1.58, "electronic_permittivity": 2.48, "refractive_index_at_589_nm": 1.6, "refractive_index_at_589_nm_by_polarisation": {"at 9° from c": 1.58, "at 22° from a": 1.59, "nearly perpendicular to the ac plane": 1.62}, "birefringence_at_long_wavelengths": 0.048, "birefringence_at_589_nm": 0.046, "abbe_number": 31, "onset_of_direct_absorption_at_1_per_μm_eV": 3.28, "onset_above_band_gap_eV": 0.04, "onset_of_direct_absorption_at_10_per_μm_eV": 3.44, "direct_absorption_at_589_nm_per_μm": 0, "efficiency_of_an_ideal_solar_cell_0.5_μm_thick_by_direct_absorption_percent": 1.8}, "ground_state": {"method": "r²SCAN+U", "program": "dft", "energy_above_hull_meV_per_atom": 0, "magnetic_order": "ferromagnetic", "kind_of_order_is_decided_in_this_method": false}, "notes_on_the_results": {"notes": ["Every transition is moved up by 1.60 eV, which makes the least direct gap 3.28 eV, as in HSE06. The band gap in HSE06 is 3.24 eV, and without phonons nothing is absorbed between the two.", "The transition across r²SCAN+U's least direct gap, at the zone-boundary point k = (0.5, 0, 0.5), is weak: its Kane energy 2|p|²/m is 0.05 eV, as a mean over polarisations. No transition at that point up to 3.0 eV higher has a mean Kane energy of 1 eV.", "Some polarisation reaches 1 per μm at 3.28 eV, but from 4.10 to 4.96 eV none does, and only at 5.08 eV do they all. The first polarisation lies at 15° from a and the last nearly perpendicular to the ab plane, 89° apart. In between, the strongest absorption falls back to 0.00 per μm, at 4.37 eV.", "Up to 10 eV, the mean ε₂, smoothed by 0.1 eV, has peaks of 0.55 at 3.5 eV, 0.35 at 5.2 eV, 1.0 at 7.2 eV and 2.5 at 8.6 eV.", "A weaker band lies below the main absorption, and the onset at 1 per μm may be either's.", "The remaining notes are on the crystal's structure and ground state.", "The crystal's relaxation began in space group R-3m with 18 atoms in the primitive cell, and didn't keep that symmetry.", "The magnetic order is undecided, since an order that lay near or below parallel spins in rougher runs has no final run on this structure."]}, "run_times": {"this_property": ["HSE06 single point with band energies (18 atoms, 3×3×3 k-mesh, bands at 8 k-points, spin-polarised): 67 s on 16 vCPUs (AMD EPYC).", "r²SCAN+U single point with independent-particle optics (18 atoms, 5×5×5 k-mesh, 158 bands, k·p interpolation between the k-points, spin-polarised): 2.1 min on 16 vCPUs (Intel Xeon).", "r²SCAN+U single point with independent-particle optics (18 atoms, 5×5×5 k-mesh, 1 k-point for the optics, 43 empty bands, spin-polarised): 43 s on 16 vCPUs (AMD EPYC).", "Together these used 63 vCPU-minutes."]}}